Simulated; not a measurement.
{"formula": "RbAg2IrCl8", "space_group": "P-1", "property": "electric field gradients and quadrupole couplings", "method": {"name": "r²SCAN+rVV10", "program": "dft", "known_error": "These runs use the DFT code's usual PAW data, as the ground state did."}, "notes": ["The gradients are for atoms at rest. Vzz is the tensor's principal value of largest size. A coupling is the size of eQVzz/h, for the isotope's tabulated quadrupole moment Q (Stone, IAEA, INDC(NDS)-0833, 2021). A site's number counts its element's sites in the structure's order.", "Spin–orbit coupling is left out, which can move the gradients at and beside Ir. In our tests it moved some heavy elements' by next to nothing, and Bi's in Bi₂Se₃ by over half.", "The gradients are those of the magnetic state, whose order, uneven filling of the orbitals or slight distortion can give a site a gradient or an asymmetry that the structure's symmetry forbids. Where it makes a site's atoms differ, the largest is given. An NQR line leaves out the hyperfine field of that order, which would split it.", "The gradient at Ir depends on how its open d shell is filled, which spin–orbit coupling, left out here, can change. In our tests on four salts of Fe with nearly degenerate d orbitals, the splittings were mostly 1.6 to 3 times too large.", "The remaining notes are on the crystal's structure and ground state.", "Without a U, r²SCAN+rVV10 can turn an insulating oxide or halide with moments into a metal.", "The magnetic orders were compared without spin–orbit coupling, which is strong on Ir, and can change which is lowest.", "r²SCAN+rVV10 can give a metal moments that are too large, or that the real one lacks, and can choose the wrong order."], "caution": "The crystal's structure or ground state is in some doubt; see the notes after the results.", "structure": {"cell": {"a": 6.268, "b": 6.226, "c": 7.847, "alpha": 77.23, "beta": 84.95, "gamma": 86.08}, "sites": [["Rb", "1a", 0, 0, 0], ["Ag", "2i", 0.466, 0.5316, 0.2258], ["Ir", "1g", 0, 0.5, 0.5], ["Cl", "2i", 0.0544, 0.5464, 0.7801], ["Cl", "2i", 0.1928, 0.8099, 0.3769], ["Cl", "2i", 0.317, 0.2851, 0.5081], ["Cl", "2i", 0.4869, 0.2168, 0.0652]], "relaxed_in": "r²SCAN+rVV10", "starting_structure": "a calculated one from the Alexandria database"}, "values": {"sites": {"Rb": {"Vzz_1e21_V_per_m2": -2.86, "asymmetry": 0.37, "isotope": "87Rb", "quadrupole_coupling_size_MHz": 9.22, "highest_NQR_line_MHz": 4.71}, "Ag": {"Vzz_1e21_V_per_m2": -1.16, "asymmetry": 0.7}, "Ir": {"Vzz_1e21_V_per_m2": -12.5, "asymmetry": 0.55, "Vzz_axis": "at 73° to its shortest bond (to Cl)", "isotope": "191Ir", "quadrupole_coupling_size_MHz": 248, "highest_NQR_line_MHz": 130}, "Cl1": {"Vzz_1e21_V_per_m2": 20.2, "asymmetry": 0.23, "isotope": "35Cl", "quadrupole_coupling_size_MHz": 39.9, "highest_NQR_line_MHz": 20.1}, "Cl2": {"Vzz_1e21_V_per_m2": 18.2, "asymmetry": 0.49, "isotope": "35Cl", "quadrupole_coupling_size_MHz": 35.9, "highest_NQR_line_MHz": 18.7}, "Cl3": {"Vzz_1e21_V_per_m2": 15.0, "asymmetry": 0.72, "isotope": "35Cl", "quadrupole_coupling_size_MHz": 29.7, "highest_NQR_line_MHz": 16.1}, "Cl4": {"Vzz_1e21_V_per_m2": -12.0, "asymmetry": 0.09, "isotope": "35Cl", "quadrupole_coupling_size_MHz": 23.7, "highest_NQR_line_MHz": 11.8}}}, "ground_state": {"method": "r²SCAN+rVV10", "program": "dft", "energy_above_hull_meV_per_atom": 45, "magnetic_order": "ferromagnetic"}, "notes_on_the_results": {"notes": ["By Löwdin's projections in the DFT code, Ir's d orbitals hold 7.46 electrons, and dxy + dx²−y² − (dxz + dyz)/2 − dz² is −0.17, with z along the axis of Vzz. These counts move charge from anions to cations, so they compare only between sites with like neighbours, and to about 0.03 electron. A positive imbalance makes Vzz more positive, but uneven p orbitals, which aren't counted, often outweigh it.", "The gradient at Ir is less sure than the known error says.", "At Rb, Ag, Cl1, Cl2, Cl3 and Cl4, a coarser mesh of k-points may change the gradient by up to a quarter, or by 0.04 × 10²¹ V/m² where it is small.", "The remaining notes are on the crystal's structure and ground state.", "The crystal's relaxation moved far from the starting structure."]}, "run_times": {"this_property": ["r²SCAN+rVV10 single point with electric field gradients (12 atoms, 630 k-points, spin-polarised): 2.4 min on 16 vCPUs (Intel Xeon).", "r²SCAN+rVV10 single point with electric field gradients on a coarser k-mesh as a check (12 atoms, 320 k-points, spin-polarised): 64 s on 16 vCPUs (Intel Xeon).", "r²SCAN+rVV10 single point (12 atoms, 336 k-points, spin-polarised): 2.9 min on 16 vCPUs (Intel Xeon).", "Together these used 1.7 vCPU-hours."]}}